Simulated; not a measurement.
{"formula": "CaPd2AsP", "space_group": "I4/mmm", "property": "electric field gradients and quadrupole couplings", "method": {"name": "r²SCAN", "program": "dft", "known_error": "In our tests on 74 crystals, 83 quadrupole couplings of various elements lay typically 10% from the measured ones, and within 25% four times in five, though small ones can be far off."}, "notes": ["The gradients are for atoms at rest. Vzz is the tensor's principal value of largest size. A coupling is the size of eQVzz/h, for the isotope's tabulated quadrupole moment Q (Stone, IAEA, INDC(NDS)-0833, 2021). A site's number counts its element's sites in the structure's order."], "caution": "Some of these results are doubtful; see the notes after them.", "values": {"sites": {"Ca": {"Vzz_1e21_V_per_m2": 0.53, "asymmetry": 0.0, "isotope": "43Ca", "quadrupole_coupling_size_MHz": 0.52, "highest_NQR_line_MHz": 0.111}, "Pd1": {"Vzz_1e21_V_per_m2": null}, "Pd2": {"Vzz_1e21_V_per_m2": null}, "As": {"Vzz_1e21_V_per_m2": -12.2, "asymmetry": 0.0, "Vzz_axis": "along c", "isotope": "75As", "quadrupole_coupling_size_MHz": 91.7, "highest_NQR_line_MHz": 45.8}, "P": {"Vzz_1e21_V_per_m2": 1.43, "asymmetry": 0.0}}}, "structure": {"cell": {"a": 4.146, "c": 20.982}, "sites": [["Ca", "4e", 0, 0, 0.1157], ["Pd", "4c", 0, 0.5, 0], ["Pd", "4e", 0, 0, 0.3222], ["As", "4d", 0, 0.5, 0.25], ["P", "4e", 0, 0, 0.4334]], "relaxed_in": "r²SCAN", "starting_structure": "a calculated one, made by putting other elements into a structure from the Materials Project or the Crystallography Open Database and relaxing it with the learned potential PET-OMat"}, "ground_state": {"method": "r²SCAN", "program": "dft", "energy_above_hull_meV_per_atom": 48, "magnetic_order": "none"}, "notes_on_the_results": {"notes": ["In 10²¹ V/m², Vzz comes out as +4.32 (asymmetry 0.18) at Pd1 and −7.91 (asymmetry 0.00) at Pd2. That isn't given as a value, since it's what is left of large parts that cancel, on which our codes have disagreed.", "By Löwdin's projections, As's p orbital along the axis of Vzz holds 1.33 electrons, and the two across it 1.08 each on average. These counts move charge from anions to cations, so they compare only between sites with like neighbours, and to about 0.03 electron. In our tests such counts followed large changes of a gradient, but not always those of about 10%.", "At Ca and P, a coarser mesh of k-points may change the gradient by up to a quarter, or by 0.04 × 10²¹ V/m² where it is small."]}, "run_times": {"this_property": ["r²SCAN single point with electric field gradients, 2 runs (10 atoms): 10 s (1,125 k-points) and 20 s (2,304 k-points) on 16 vCPUs (AMD EPYC).", "r²SCAN single point (10 atoms, 576 k-points): 34 s on 4 vCPUs (Intel Xeon).", "Together these used 10 vCPU-minutes."]}}